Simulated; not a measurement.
{"formula": "SrScSn", "space_group": "P4/nmm", "property": "relaxed structure and formation energy", "method": {"name": "r²SCAN", "program": "dft", "known_error": "On alloys and other crystals with few anions or none in our tests, it missed measured formation enthalpies by 0.05 eV per atom and volumes by 1.5% on average. Its competing phases and elements may have used any of our builds. Put on one zero, their energies agreed within 0.13 meV per atom in nine of ten, but about one magnetic run in fifty ended in another state."}, "notes": ["A learned potential took the relaxation's first steps, and DFT finished it. No distortion of lower symmetry was looked for, except any that an order of spins or orbitals brings, so the crystal may be unstable against one.", "The values with spin–orbit coupling rest on a further run, with no atom moved and the spins started along c. All the others leave it out.", "The hull is built from a list of measured and predicted phases of these elements, in the same method. Most of those were relaxed by a learned potential and then loosely by DFT, which in a few left the potential's cell as it was.", "In our tests the cohesive energies of 22 transition metals missed by 0.4 eV per atom on average, and a compound carries its elements' errors in proportion.", "Our list of phases has no other structure of this formula, so none was compared.", "r²SCAN puts grey tin, the reference for Sn, about 0.1 eV per atom too far below white tin, the metal (against the real difference in Mehl et al., arXiv:2010.07168). So a metal's formation energy can be about 0.1 eV too high for each Sn atom, as our fit to measured intermetallics also finds, with a wide scatter. That changes its energy above the hull only where elemental Sn is a competing phase.", "r²SCAN can give a metal moments that are too large, or that the real one lacks, and can choose the wrong order."], "caution": "Some of these results are doubtful; see the notes after them.", "structure": {"origin_choice": 2, "cell": {"a": 4.756, "c": 8.34}, "sites": [["Sr", "2c", 0.25, 0.25, 0.347], ["Sc", "2a", 0.75, 0.25, 0], ["Sn", "2c", 0.25, 0.25, 0.7737]], "relaxed_in": "r²SCAN", "before_relaxation": {"source": "a calculated one from the Alexandria database", "space_group": "P4/nmm", "origin_choice": 2, "cell": {"a": 4.763, "c": 8.342}, "sites": [["Sr", "2c", 0.25, 0.25, 0.3471], ["Sc", "2a", 0.75, 0.25, 0], ["Sn", "2c", 0.25, 0.25, 0.7738]]}}, "values": {"formation_energy_eV_per_atom": -0.712, "energy_above_hull_meV_per_atom": 0, "cohesive_energy_eV_per_atom": 3.74, "band_gap_eV": 0.0, "states_at_fermi_level_per_eV_per_atom": 0.15, "unenhanced_sommerfeld_coefficient_mJ_per_K2_per_mol_of_atoms": 0.35, "density_g_per_cm3": 4.42, "volume_Å3_per_atom": 31.45, "magnetic_order": "ferromagnetic", "kind_of_order_is_decided_in_this_method": false, "net_moment_μB_per_formula_unit": 1.0, "formation_energy_with_spin_orbit_eV_per_atom": -0.713, "band_gap_with_spin_orbit_eV": 0.0, "states_at_fermi_level_with_spin_orbit_per_eV_per_atom": 0.15, "dimensions_of_bonding": 3, "is_polar": false, "nearest_neighbours_Å": {"Sc–Sn": 3.04, "Sr–Sn": 3.51}, "neighbours": {"Sr": "5 Sn (4 at 3.51 and 1 at 3.56 Å), 4 Sc at 3.75 Å and 4 Sr at 4.22 Å", "Sc": "4 Sn at 3.04 Å, 4 Sc at 3.36 Å and 4 Sr at 3.75 Å", "Sn": "4 Sc at 3.04 Å and 5 Sr (4 at 3.51 and 1 at 3.56 Å)"}, "lowest_mixture_of_other_formulas": [{"formula": "Sr2Sn", "space_group": "Pnma", "share_of_atoms": 0.5, "formation_energy_eV_per_atom": -0.753, "structure_is_from": "the Materials Project"}, {"formula": "Sc5Sn3", "space_group": "P6_3/mcm", "share_of_atoms": 0.333, "formation_energy_eV_per_atom": -0.753, "structure_is_from": "the Materials Project"}, {"formula": "Sc3Sn", "space_group": "P6_3/mmc", "share_of_atoms": 0.167, "formation_energy_eV_per_atom": -0.509, "structure_is_from": "the Materials Project"}], "energy_above_that_mixture_meV_per_atom": 0}, "notes_on_the_results": {"notes": ["The states at the Fermi level are averaged over about 0.1 eV. Its bands overlap so little that this average may be what gives it most of them, so they and the Sommerfeld coefficient are only rough.", "The formation energy is relative to fcc Sr (ferromagnetic in r²SCAN, unlike the real metal; the moments lower that metal by about 8 meV per Sr atom), hcp Sc (ferromagnetic in r²SCAN, unlike the real metal; the moments lower that metal by about 40 meV per Sc atom) and grey Sn.", "The magnetic order is undecided, since the lowest states are too close to rank with confidence.", "It has no gap, as the valence and conduction bands overlap, by at least 0.19 eV.", "With spin–orbit coupling it has no gap, as the valence and conduction bands, of both spins together, overlap by at least 0.20 eV. Without it there is none, as they overlap by at least 0.19 eV. The two overlaps come from different k-points, so a change in them needn't all be the coupling's."]}, "run_times": {"relaxation_and_ground_state": ["The learned potential PET-MAD, first guess at the structure, which DFT may not use (6 atoms): 13 s on 4 vCPUs (AMD EPYC).", "r²SCAN single point, 10 runs: from 6 s (6 atoms, 192 k-points, light settings) to 29 s (6 atoms, 512 k-points, spin-polarised) on 4 vCPUs (AMD EPYC), summing to 2.7 min.", "r²SCAN single point, 5 runs (spin-polarised): from 9 s (12 atoms, 128 k-points, light settings) to 19 s (24 atoms, 54 k-points, light settings) on 16 vCPUs (AMD EPYC), summing to 69 s.", "r²SCAN relaxation (6 atoms, 192 k-points, spin-polarised, 5 steps): 11 s on 16 vCPUs (AMD EPYC).", "r²SCAN single point (6 atoms, 192 k-points, spin-polarised, light settings): 70 s on 4 vCPUs (AMD EPYC).", "r²SCAN single point with band energies, 2 runs (6 atoms, 512 k-points, spin-polarised): 15 s (bands at 126 k-points) and 19 s (bands at 379 k-points) on 16 vCPUs (AMD EPYC).", "r²SCAN single point with band energies, 2 runs (6 atoms, 512 k-points, spin-polarised): 23 s (bands at 3 k-points) and 30 s (bands at 16 k-points) on 4 vCPUs (AMD EPYC).", "r²SCAN single point with density of states (6 atoms, 108 k-points, 864-point k-mesh for the density of states, spin-polarised): 19 s on 4 vCPUs (AMD EPYC).", "r²SCAN+SOC single point with density of states (6 atoms, 108 k-points, 864-point k-mesh for the density of states): 19 s on 16 vCPUs (AMD EPYC).", "r²SCAN+SOC single point with band energies (6 atoms, 108 k-points, bands at 15 k-points): 30 s on 4 vCPUs (AMD EPYC).", "Together these used 59 vCPU-minutes."]}}